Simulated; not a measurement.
{"formula": "(NH4)2HPO4", "space_group": "P2_1/c", "property": "electric field gradients and quadrupole couplings", "method": {"name": "r²SCAN+rVV10", "program": "dft", "known_error": "In our tests on 74 crystals, 83 quadrupole couplings of various elements lay typically 10% from the measured ones, and within 25% four times in five, though small ones can be far off."}, "notes": ["The gradients are for atoms at rest. Vzz is the tensor's principal value of largest size. A coupling is the size of eQVzz/h, for the isotope's tabulated quadrupole moment Q (Stone, IAEA, INDC(NDS)-0833, 2021). A site's number counts its element's sites in the structure's order.", "Our tests had no ²H, and no ¹⁴N in a molecule. Where water or a CH₃, NH₃ or NH₄ group turns, a measured coupling is an average, and can be far smaller.", "The remaining notes are on the crystal's structure and ground state.", "In a crystal of molecules, the gap in r²SCAN+rVV10 was typically 35 to 45% narrower than by G₀W₀ in our tests."], "caution": "Some of these results are doubtful; see the notes after them.", "structure": {"cell": {"a": 10.642, "b": 6.634, "c": 7.791, "beta": 110.05}, "sites": [["N", "4e", 0.0477, 0.1056, 0.2134], ["N", "4e", 0.3768, 0.109, 0.1518], ["H", "4e", 0.0021, 0.1045, 0.3108], ["H", "4e", 0.0246, 0.6553, 0.4066], ["H", "4e", 0.085, -0.0342, 0.1972], ["H", "4e", 0.1236, 0.2133, 0.2483], ["H", "4e", 0.3259, 0.6308, 0.95], ["H", "4e", 0.3216, 0.0999, 0.0128], ["H", "4e", 0.3326, 0.2148, 0.2099], ["H", "4e", 0.3786, -0.0302, 0.2125], ["H", "4e", 0.4735, 0.1549, 0.1665], ["P", "4e", 0.2526, 0.6019, 0.1844], ["O", "4e", 0.1245, 0.7252, 0.1048], ["O", "4e", 0.2324, 0.0904, 0.7795], ["O", "4e", 0.3011, 0.5233, 0.0245], ["O", "4e", 0.3658, 0.7313, 0.3137]], "relaxed_in": "r²SCAN+rVV10", "starting_structure": "a measured one from the Crystallography Open Database"}, "values": {"sites": {"N1": {"Vzz_1e21_V_per_m2": -0.61, "asymmetry": 0.81, "Vzz_axis": "at 80° to the line to its nearest atom, an H", "isotope": "14N", "quadrupole_coupling_size_MHz": 0.299, "highest_NQR_line_MHz": 0.285}, "N2": {"Vzz_1e21_V_per_m2": 0.46, "asymmetry": 0.73, "Vzz_axis": "towards a neighbouring H", "isotope": "14N", "quadrupole_coupling_size_MHz": 0.229, "highest_NQR_line_MHz": 0.213}, "H1": {"Vzz_1e21_V_per_m2": 2.83, "asymmetry": 0.03, "isotope": "2H", "quadrupole_coupling_size_MHz": 0.196, "highest_NQR_line_MHz": 0.148}, "H2": {"Vzz_1e21_V_per_m2": 2.46, "asymmetry": 0.04, "isotope": "2H", "quadrupole_coupling_size_MHz": 0.17, "highest_NQR_line_MHz": 0.129}, "H3": {"Vzz_1e21_V_per_m2": 2.68, "asymmetry": 0.01, "isotope": "2H", "quadrupole_coupling_size_MHz": 0.185, "highest_NQR_line_MHz": 0.139}, "H4": {"Vzz_1e21_V_per_m2": 2.39, "asymmetry": 0.04, "isotope": "2H", "quadrupole_coupling_size_MHz": 0.165, "highest_NQR_line_MHz": 0.126}, "H5": {"Vzz_1e21_V_per_m2": 2.41, "asymmetry": 0.12, "isotope": "2H", "quadrupole_coupling_size_MHz": 0.167, "highest_NQR_line_MHz": 0.13}, "H6": {"Vzz_1e21_V_per_m2": 2.41, "asymmetry": 0.01, "isotope": "2H", "quadrupole_coupling_size_MHz": 0.166, "highest_NQR_line_MHz": 0.125}, "H7": {"Vzz_1e21_V_per_m2": 2.74, "asymmetry": 0.02, "isotope": "2H", "quadrupole_coupling_size_MHz": 0.19, "highest_NQR_line_MHz": 0.143}, "H8": {"Vzz_1e21_V_per_m2": 2.59, "asymmetry": 0.01, "isotope": "2H", "quadrupole_coupling_size_MHz": 0.179, "highest_NQR_line_MHz": 0.135}, "H9": {"Vzz_1e21_V_per_m2": 2.42, "asymmetry": 0.01, "isotope": "2H", "quadrupole_coupling_size_MHz": 0.167, "highest_NQR_line_MHz": 0.126}, "P": {"Vzz_1e21_V_per_m2": 3.07, "asymmetry": 0.26}, "O1": {"Vzz_1e21_V_per_m2": 8.24, "asymmetry": 0.06, "isotope": "17O", "quadrupole_coupling_size_MHz": 5.1, "highest_NQR_line_MHz": 1.53}, "O2": {"Vzz_1e21_V_per_m2": 8.2, "asymmetry": 0.07, "isotope": "17O", "quadrupole_coupling_size_MHz": 5.08, "highest_NQR_line_MHz": 1.52}, "O3": {"Vzz_1e21_V_per_m2": 11.2, "asymmetry": 0.8, "isotope": "17O", "quadrupole_coupling_size_MHz": 6.95, "highest_NQR_line_MHz": 1.9}, "O4": {"Vzz_1e21_V_per_m2": 7.94, "asymmetry": 0.25, "isotope": "17O", "quadrupole_coupling_size_MHz": 4.92, "highest_NQR_line_MHz": 1.46}}}, "ground_state": {"method": "r²SCAN+rVV10", "program": "dft", "energy_above_hull_meV_per_atom": 0, "magnetic_order": "none"}, "notes_on_the_results": {"notes": ["By Löwdin's projections, N1's p orbital along the axis of Vzz holds 1.43 electrons, and the two across it 1.41 each on average; N2's p orbital along the axis of Vzz holds 1.41 electrons, and the two across it 1.43 each on average. These counts move charge from anions to cations, so they compare only between sites with like neighbours, and to about 0.03 electron. In our tests an imbalance of under 0.2 electron followed the gradient poorly.", "Where the asymmetry is near 1, Vzz's sign and axis say little.", "The remaining notes are on the crystal's structure and ground state.", "Its volume ends 5% smaller than in the measured structure from which it began. The calculation leaves out thermal and zero-point expansion."]}, "run_times": {"this_property": ["r²SCAN+rVV10 single point with electric field gradients (64 atoms, 72 k-points): 15 s on 16 vCPUs (AMD EPYC).", "r²SCAN+rVV10 single point (64 atoms, 72 k-points): 25 s on 16 vCPUs (AMD EPYC).", "Together these used 11 vCPU-minutes."]}}